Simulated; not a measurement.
{"formula": "CrP", "space_group": "Pnma", "property": "shifts of the vibrations at Γ with pressure", "method": {"name": "harmonic modes at Γ, from force constants by displacements in r²SCAN, in cells with 2% less and more volume, with the shape and atoms relaxed, in the same magnetic order", "program": "The DFT code, with our own scripts for the modes and their slopes", "known_error": "In our only test on a metal, Sb, the slope was nearly twice the measured one, while in 14 insulators without moments, half of 62 measured slopes, all under 10 cm⁻¹ per GPa, were met within 0.4."}, "notes": ["A Grüneisen parameter is −d ln ν/d ln V, and a slope is that times the frequency over the bulk modulus, both at zero pressure and 0 K.", "In our tests, two codes' Grüneisen parameters differed by up to 0.15 for lines above 170 cm⁻¹, and mostly by up to 0.4 for those from 90 to 150, and none under 90 was compared. For a line near 90 cm⁻¹ that pressure softens fast, they were −5.9 and −4.4.", "In our tests on 20 non-magnetic metals in r²SCAN, 1.5 times the k-points along each axis changed the highest line's Grüneisen parameter by 3% or less in 18, and by 10 and 14% in the other two.", "The k-points can move a metal's low modes far: in our tests a denser mesh raised one by half in one metal, and made a large imaginary one real in another.", "The remaining notes are on the crystal's structure and ground state.", "A non-collinear magnetic order, of which none was calculated, may be lower.", "r²SCAN can give a metal moments that are too large, or that the real one lacks, and can choose the wrong order."], "caution": "Some of these results are doubtful; see the notes after them.", "values": {"highest_mode_slope_cm-1_per_GPa": 7.2, "highest_mode_gruneisen_parameter": 1.56, "least_gruneisen_parameter_of_modes_from_50_cm-1": 0.47, "modes": [{"frequency_cm-1": 151, "symmetry": "B1g", "allowed_in": "Raman", "gruneisen_parameter": 1.4, "slope_cm-1_per_GPa": 2.5, "kinetic_energy_and_motion": "Cr 71%, P 29%"}, {"frequency_cm-1": 163, "symmetry": "Ag", "allowed_in": "Raman", "gruneisen_parameter": 4.5, "slope_cm-1_per_GPa": 8.6, "kinetic_energy_and_motion": "Cr 57%, P 43%"}, {"frequency_cm-1": 210, "symmetry": "B3u", "allowed_in": "infrared", "gruneisen_parameter": 1.18, "slope_cm-1_per_GPa": 2.9, "kinetic_energy_and_motion": "Cr 85%"}, {"frequency_cm-1": 214, "symmetry": "Ag", "allowed_in": "Raman", "gruneisen_parameter": 2.35, "slope_cm-1_per_GPa": 5.9, "kinetic_energy_and_motion": "Cr 95%"}, {"frequency_cm-1": 221, "symmetry": "Au", "allowed_in": "neither Raman nor infrared", "gruneisen_parameter": 2.12, "slope_cm-1_per_GPa": 5.5, "kinetic_energy_and_motion": "Cr 100%"}, {"frequency_cm-1": 231, "symmetry": "B3g", "allowed_in": "Raman", "gruneisen_parameter": 1.47, "slope_cm-1_per_GPa": 4.0, "kinetic_energy_and_motion": "Cr 91%"}, {"frequency_cm-1": 237, "symmetry": "B2g", "allowed_in": "Raman", "gruneisen_parameter": 1.44, "slope_cm-1_per_GPa": 4.0, "kinetic_energy_and_motion": "Cr 66%, P 34%"}, {"frequency_cm-1": 257, "symmetry": "B1u", "allowed_in": "infrared", "gruneisen_parameter": 0.47, "slope_cm-1_per_GPa": 1.4, "kinetic_energy_and_motion": "Cr 52%, P 48%"}, {"frequency_cm-1": 269, "symmetry": "B2g", "allowed_in": "Raman", "gruneisen_parameter": 1.95, "slope_cm-1_per_GPa": 6.2, "kinetic_energy_and_motion": "Cr 90%"}, {"frequency_cm-1": 290, "symmetry": "B2g", "allowed_in": "Raman", "gruneisen_parameter": 0.86, "slope_cm-1_per_GPa": 3.0, "kinetic_energy_and_motion": "P 83%, Cr 17%"}, {"frequency_cm-1": 305, "symmetry": "B3g", "allowed_in": "Raman", "gruneisen_parameter": 0.8, "slope_cm-1_per_GPa": 2.9, "kinetic_energy_and_motion": "P 91%"}, {"frequency_cm-1": 306, "symmetry": "Ag", "allowed_in": "Raman", "gruneisen_parameter": 1.21, "slope_cm-1_per_GPa": 4.4, "kinetic_energy_and_motion": "P 53%, Cr 47%; stretches Cr–P"}, {"frequency_cm-1": 311, "symmetry": "Au", "allowed_in": "neither Raman nor infrared", "gruneisen_parameter": 0.81, "slope_cm-1_per_GPa": 3.0, "kinetic_energy_and_motion": "P 100%"}, {"frequency_cm-1": 314, "symmetry": "B1u", "allowed_in": "infrared", "gruneisen_parameter": 1.11, "slope_cm-1_per_GPa": 4.1, "kinetic_energy_and_motion": "P 51%, Cr 49%"}, {"frequency_cm-1": 324, "symmetry": "B3u", "allowed_in": "infrared", "gruneisen_parameter": 1.68, "slope_cm-1_per_GPa": 6.4, "kinetic_energy_and_motion": "P 62%, Cr 38%; stretches Cr–P"}, {"frequency_cm-1": 338, "symmetry": "Ag", "allowed_in": "Raman", "gruneisen_parameter": 1.32, "slope_cm-1_per_GPa": 5.3, "kinetic_energy_and_motion": "P 98%; stretches Cr–P"}, {"frequency_cm-1": 362, "symmetry": "B1g", "allowed_in": "Raman", "gruneisen_parameter": 1.08, "slope_cm-1_per_GPa": 4.6, "kinetic_energy_and_motion": "P 71%, Cr 29%; stretches Cr–P"}, {"frequency_cm-1": 370, "symmetry": "B3u", "allowed_in": "infrared", "gruneisen_parameter": 1.35, "slope_cm-1_per_GPa": 5.9, "kinetic_energy_and_motion": "P 85%; stretches Cr–P"}, {"frequency_cm-1": 386, "symmetry": "B2g", "allowed_in": "Raman", "gruneisen_parameter": 1.44, "slope_cm-1_per_GPa": 6.6, "kinetic_energy_and_motion": "P 73%, Cr 27%; stretches Cr–P"}, {"frequency_cm-1": 388, "symmetry": "B2u", "allowed_in": "infrared", "gruneisen_parameter": 0.83, "slope_cm-1_per_GPa": 3.8, "kinetic_energy_and_motion": "P 63%, Cr 37%; stretches Cr–P"}, {"frequency_cm-1": 388, "symmetry": "B1u", "allowed_in": "infrared", "gruneisen_parameter": 1.56, "slope_cm-1_per_GPa": 7.2, "kinetic_energy_and_motion": "P 64%, Cr 36%; stretches Cr–P"}], "bulk_modulus_GPa": 85, "percent_change_of_axes_for_1_percent_of_volume": {"a": 0.4, "b": 0.39, "c": 0.21}}, "structure": {"cell": {"a": 5.367, "b": 3.481, "c": 5.962}, "sites": [["Cr", "4c", 0.0124, 0.25, 0.2078], ["P", "4c", 0.1995, 0.25, 0.5785]], "relaxed_in": "r²SCAN", "starting_structure": "a calculated one from the Materials Project"}, "ground_state": {"method": "r²SCAN", "program": "dft", "energy_above_hull_meV_per_atom": 0, "magnetic_order": "antiferromagnetic"}, "notes_on_the_results": {"notes": ["If it's really a metal, free electrons largely hide the infrared lines.", "A separate calculation of its harmonic spectrum, by frozen waves, found no imaginary mode at its own wavevectors.", "The remaining notes are on the crystal's structure and ground state.", "Learned potentials relaxed some other structures of this formula and put them higher, and DFT didn't calculate them, so one may still be lower."]}, "run_times": {"this_property": ["r²SCAN relaxation in a fixed cell, 8 runs (8 atoms, 784 k-points, spin-polarised): from 16 s (1 step) to 39 s (4 steps) on 16 vCPUs (AMD EPYC), summing to 3.4 min.", "r²SCAN finite-difference Γ-point phonons with their ground state, 3 runs (8 atoms, 784 k-points, spin-polarised): 8.3 to 13 min each on 16 vCPUs, summing to 34 min.", "Together these used 9.9 vCPU-hours."]}}